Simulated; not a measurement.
{"formula": "AgHgPS4", "space_group": "Pc", "property": "infrared spectrum", "method": {"name": "r²SCAN, from the harmonic vibrations at Γ and the Born charges", "program": "dft", "known_error": "In our tests of r²SCAN on 200 measured infrared and Raman lines of 41 crystals, half of the frequencies were within 1.6% and nine in ten within 7%, soft ones worst, but no intensity was compared with a measurement."}, "notes": ["By symmetry, the optical modes are 19A′ + 20A″, seen in both Raman and infrared spectra.", "Only a few kinds of bond are examined in naming a mode's motion, so it may also stretch others.", "The lines are at their harmonic, transverse frequencies. Stability away from Γ wasn't calculated. Intensities are areas, averaged over directions and for a mole of the formula as it's written. A relative one has the largest as 100. Brackets give the direction of the field that is absorbed. Only the main shares of the kinetic energy are given.", "The values leave out spin–orbit coupling.", "The remaining notes are on the crystal's structure and ground state.", "r²SCAN puts Cu's and Ag's filled d levels too high, so such a compound's gap is typically 0.6 to 1.1 eV too narrow, and can close."], "caution": "Some of these results are doubtful; see the notes after them.", "structure": {"cell": {"a": 6.32, "b": 6.486, "c": 9.835, "beta": 129.13}, "sites": [["Ag", "2a", 0, 0.1379, 0], ["Hg", "2a", 0.2457, 0.3156, 0.745], ["P", "2a", 0.49, 0.1839, 0.4963], ["S", "2a", 0.1302, 0.3091, 0.2832], ["S", "2a", 0.4294, 0.1193, 0.0261], ["S", "2a", 0.6225, 0.3478, 0.7172], ["S", "2a", 0.7762, 0.2148, 0.4602]], "relaxed_in": "r²SCAN", "starting_structure": "a calculated one from the Open Quantum Materials Database"}, "values": {"infrared_active_lines": 39, "strongest_line_cm-1": 503, "its_intensity_km_per_mol": 490, "total_intensity_km_per_mol": 2470, "highest_polar_longitudinal_frequency_cm-1": 550, "lines": [{"frequency_cm-1": 33, "symmetry": "A′ (⊥ b)", "relative_intensity": 0, "raman_active": true, "kinetic_energy": "Hg 89%"}, {"frequency_cm-1": 36, "symmetry": "A″ (∥ b)", "relative_intensity": 0, "raman_active": true, "kinetic_energy": "Hg 86%"}, {"frequency_cm-1": 37, "symmetry": "A″ (∥ b)", "relative_intensity": 0, "raman_active": true, "kinetic_energy": "Ag 75%"}, {"frequency_cm-1": 40, "symmetry": "A′ (⊥ b)", "relative_intensity": 0, "raman_active": true, "kinetic_energy": "Ag 50%, Hg 38%"}, {"frequency_cm-1": 46, "symmetry": "A″ (∥ b)", "relative_intensity": 0, "raman_active": true, "kinetic_energy": "Hg 81%"}, {"frequency_cm-1": 47, "symmetry": "A″ (∥ b)", "relative_intensity": 3, "raman_active": true, "kinetic_energy": "Ag 47%, Hg 41%"}, {"frequency_cm-1": 52, "symmetry": "A′ (⊥ b)", "relative_intensity": 1, "raman_active": true, "kinetic_energy": "Ag 73%, Hg 18%"}, {"frequency_cm-1": 55, "symmetry": "A′ (⊥ b)", "relative_intensity": 1, "raman_active": true, "kinetic_energy": "Ag 60%, Hg 29%"}, {"frequency_cm-1": 60, "symmetry": "A″ (∥ b)", "relative_intensity": 2, "raman_active": true, "kinetic_energy": "Ag 79%"}, {"frequency_cm-1": 91, "symmetry": "A″ (∥ b)", "relative_intensity": 19, "raman_active": true, "kinetic_energy": "S 47%, Ag 29%", "motion": "shifts PS₄ groups"}, {"frequency_cm-1": 101, "symmetry": "A′ (⊥ b)", "relative_intensity": 23, "raman_active": true, "kinetic_energy": "S 50%, Ag 19%, P 17%", "motion": "shifts PS₄ groups"}, {"frequency_cm-1": 114, "symmetry": "A′ (⊥ b)", "relative_intensity": 20, "raman_active": true, "kinetic_energy": "S 49%, Ag 28%, P 16%"}, {"frequency_cm-1": 135, "symmetry": "A′ (⊥ b)", "relative_intensity": 2, "raman_active": true, "kinetic_energy": "S 67%, P 25%", "motion": "shifts PS₄ groups"}, {"frequency_cm-1": 144, "symmetry": "A″ (∥ b)", "relative_intensity": 0, "raman_active": true, "kinetic_energy": "S 64%, P 23%", "motion": "shifts PS₄ groups"}, {"frequency_cm-1": 151, "symmetry": "A″ (∥ b)", "relative_intensity": 0, "raman_active": true, "kinetic_energy": "S 68%, P 22%", "motion": "shifts PS₄ groups"}, {"frequency_cm-1": 165, "symmetry": "A″ (∥ b)", "relative_intensity": 0, "raman_active": true, "kinetic_energy": "S 88%", "motion": "turns PS₄ groups"}, {"frequency_cm-1": 166, "symmetry": "A′ (⊥ b)", "relative_intensity": 3, "raman_active": true, "kinetic_energy": "S 91%", "motion": "turns PS₄ groups"}, {"frequency_cm-1": 175, "symmetry": "A″ (∥ b)", "relative_intensity": 0, "raman_active": true, "kinetic_energy": "S 89%", "motion": "turns PS₄ groups"}, {"frequency_cm-1": 178, "symmetry": "A′ (⊥ b)", "relative_intensity": 0, "raman_active": true, "kinetic_energy": "S 94%", "motion": "turns PS₄ groups"}, {"frequency_cm-1": 194, "symmetry": "A″ (∥ b)", "relative_intensity": 0, "raman_active": true, "kinetic_energy": "S 94%", "motion": "turns PS₄ groups"}, {"frequency_cm-1": 198, "symmetry": "A′ (⊥ b)", "relative_intensity": 0, "raman_active": true, "kinetic_energy": "S 94%", "motion": "turns PS₄ groups"}, {"frequency_cm-1": 239, "symmetry": "A″ (∥ b)", "relative_intensity": 0, "raman_active": true, "kinetic_energy": "S 93%", "motion": "bends PS₄ groups"}, {"frequency_cm-1": 242, "symmetry": "A′ (⊥ b)", "relative_intensity": 0, "raman_active": true, "kinetic_energy": "S 94%", "motion": "bends PS₄ groups"}, {"frequency_cm-1": 255, "symmetry": "A″ (∥ b)", "relative_intensity": 4, "raman_active": true, "kinetic_energy": "S 94%", "motion": "bends PS₄ groups"}, {"frequency_cm-1": 261, "symmetry": "A′ (⊥ b)", "relative_intensity": 0, "raman_active": true, "kinetic_energy": "S 96%", "motion": "bends PS₄ groups"}, {"frequency_cm-1": 271, "symmetry": "A″ (∥ b)", "relative_intensity": 4, "raman_active": true, "kinetic_energy": "S 85%", "motion": "bends PS₄ groups"}, {"frequency_cm-1": 272, "symmetry": "A′ (⊥ b)", "relative_intensity": 2, "raman_active": true, "kinetic_energy": "S 89%", "motion": "bends PS₄ groups"}, {"frequency_cm-1": 287, "symmetry": "A′ (⊥ b)", "relative_intensity": 14, "raman_active": true, "kinetic_energy": "S 86%", "motion": "bends PS₄ groups"}, {"frequency_cm-1": 289, "symmetry": "A″ (∥ b)", "relative_intensity": 1, "raman_active": true, "kinetic_energy": "S 92%", "motion": "bends PS₄ groups"}, {"frequency_cm-1": 289, "symmetry": "A′ (⊥ b)", "relative_intensity": 14, "raman_active": true, "kinetic_energy": "S 89%", "motion": "bends PS₄ groups"}, {"frequency_cm-1": 296, "symmetry": "A″ (∥ b)", "relative_intensity": 3, "raman_active": true, "kinetic_energy": "S 94%", "motion": "bends PS₄ groups"}, {"frequency_cm-1": 397, "symmetry": "A″ (∥ b)", "relative_intensity": 0, "raman_active": true, "kinetic_energy": "S 100%", "motion": "stretches P–S symmetrically"}, {"frequency_cm-1": 401, "symmetry": "A′ (⊥ b)", "relative_intensity": 1, "raman_active": true, "kinetic_energy": "S 99%", "motion": "stretches P–S symmetrically"}, {"frequency_cm-1": 501, "symmetry": "A′ (⊥ b)", "relative_intensity": 89, "raman_active": true, "kinetic_energy": "P 63%, S 37%", "motion": "stretches P–S antisymmetrically"}, {"frequency_cm-1": 503, "symmetry": "A′ (⊥ b)", "relative_intensity": 100, "raman_active": true, "kinetic_energy": "P 62%, S 38%", "motion": "stretches P–S antisymmetrically"}, {"frequency_cm-1": 511, "symmetry": "A′ (⊥ b)", "relative_intensity": 82, "raman_active": true, "kinetic_energy": "P 62%, S 38%", "motion": "stretches P–S antisymmetrically"}, {"frequency_cm-1": 511, "symmetry": "A″ (∥ b)", "relative_intensity": 14, "raman_active": true, "kinetic_energy": "P 64%, S 36%", "motion": "stretches P–S antisymmetrically"}, {"frequency_cm-1": 523, "symmetry": "A″ (∥ b)", "relative_intensity": 93, "raman_active": true, "kinetic_energy": "P 63%, S 37%", "motion": "stretches P–S antisymmetrically"}, {"frequency_cm-1": 539, "symmetry": "A″ (∥ b)", "relative_intensity": 3, "raman_active": true, "kinetic_energy": "P 64%, S 35%", "motion": "stretches P–S antisymmetrically"}]}, "ground_state": {"method": "r²SCAN", "program": "dft", "energy_above_hull_meV_per_atom": 0, "magnetic_order": "none"}, "notes_on_the_results": {"notes": ["The second strongest line, at 523 cm⁻¹, is 93% as strong as the strongest, so a small error could make them change places.", "The Born charges, as means over directions and each element's atoms, are 1.04 for Ag, 2.64 for Hg, 3.04 for P and −1.68 for S. A line's dipole needn't follow from the mean Born charges, since their principal values run from −2.87 to −0.89 for S."]}, "run_times": {"this_property": ["r²SCAN DFPT Γ-point phonons, permittivity and Born charges with their ground state (14 atoms, 54 k-points, further k-points of its own for the field's response): 85 s on 16 vCPUs (AMD EPYC)."]}}